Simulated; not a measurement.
{"formula": "TiRuIrAl", "space_group": "F-43m", "property": "effective masses", "method": {"name": "r²SCAN without spin–orbit coupling or phonons, as the bare bands' conductivity masses, averaged over each edge's carriers at 300 K", "program": "The DFT code and BoltzTraP2 26.3.1", "known_error": "We have no test on the edges of a gap that may lie between d levels, whose masses depend strongly on the functional."}, "notes": ["The distance to the next band is the least at one k-point, among the states within 0.1 eV of the edge.", "Spin–orbit coupling on its heavy atoms can change the masses markedly.", "Spin–orbit coupling splits a degenerate valence top, and in our tests on nine cubic crystals made the holes' density-of-states mass 1.8 times lighter.", "Coordinates of k are in the reciprocal axes of the conventional cell.", "The remaining notes are on the crystal's structure and ground state.", "In an intermetallic compound, boride, carbide or silicide of a transition metal, the gap in r²SCAN can be too wide as well as too narrow."], "caution": "Some of these results are doubtful; see the notes after them.", "structure": {"cell": {"a": 6.061}, "sites": [["Ti", "4a", 0, 0, 0], ["Ru", "4c", 0.25, 0.25, 0.25], ["Ir", "4d", 0.75, 0.75, 0.75], ["Al", "4b", 0.5, 0.5, 0.5]], "relaxed_in": "r²SCAN", "starting_structure": "a calculated one from the Open Quantum Materials Database"}, "values": {"electron_mass_mₑ": 0.54, "electron_density_of_states_mass_mₑ": 1.2, "effective_density_of_conduction_states_at_300_K_per_cm3": 3.4e+19, "conduction_bottom_at": "X", "distance_to_the_next_conduction_band_eV": 0.08, "hole_mass_mₑ": 0.23, "hole_density_of_states_mass_mₑ": 0.64, "effective_density_of_valence_states_at_300_K_per_cm3": 1.3e+19, "valence_top_at": "Γ", "distance_to_the_next_valence_band_eV": 0.0}, "ground_state": {"method": "r²SCAN", "program": "dft", "energy_above_hull_meV_per_atom": 0, "magnetic_order": "none"}, "notes_on_the_results": {"notes": ["Three bands meet at the valence top.", "HSE06 puts the conduction bottom near k = (0.86, 0, 0), so the electrons' masses may differ from these.", "The gap of these bands, 0.34 eV, is well under HSE06's with spin–orbit coupling, 0.91, but HSE06 can overstate the gaps of such compounds, so either may be the nearer."]}, "run_times": {"this_property": ["r²SCAN single point with band energies, 7 runs (4 atoms, 432 k-points): from 7 s (bands at 45 k-points) to 19 s (bands at 320 k-points) on 4 vCPUs, summing to 80 s.", "BoltzTraP2, band interpolation and Boltzmann transport (4 atoms, 5 bands, 619 irreducible k-points): 55 s on 4 vCPUs (AMD EPYC).", "Together these used 9.0 vCPU-minutes."]}}